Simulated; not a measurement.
{"formula": "Pd3Cu5", "space_group": "Cmmm", "property": "plasma frequency and Fermi velocity", "method": {"name": "r²SCAN", "program": "The DFT code and BoltzTraP2 26.3.1", "known_error": "In our tests on 28 metals, its plasma frequencies missed the measured ones by 13% in the median and were mostly too high, most of all in the magnets Fe and FeSn, at 1.7 and 2.6 times the measured."}, "notes": ["BoltzTraP2 interpolated the bands from 2294 irreducible k-points. The sums over the Fermi surface are at 300 K, without spin–orbit coupling. The plasma frequency is Drude's, unscreened. All electrons are taken to have one mean free path λ, which isn't calculated. Correlations that make electrons heavier are left out."], "structure": {"cell": {"a": 7.022, "b": 7.67, "c": 3.82}, "sites": [["Pd", "2a", 0, 0, 0], ["Pd", "4j", 0, 0.2601, 0.5], ["Cu", "2b", 0.5, 0, 0], ["Cu", "4e", 0.25, 0.25, 0], ["Cu", "4h", 0.2484, 0, 0.5]], "relaxed_in": "r²SCAN", "starting_structure": "a calculated one, made by putting other elements into a structure from the Materials Project or the Crystallography Open Database and relaxing it with the learned potential PET-OMat"}, "values": {"plasma_frequency_eV": 6.34, "rms_fermi_velocity_1e5_m_per_s": 7.72, "resistivity_times_mean_free_path_1e-16_ohm_m2": 10.1, "lowest_plasma_frequency_eV": 6.22, "highest_plasma_frequency_eV": 6.43, "resistivity_times_mean_free_path_along_best_axis_1e-16_ohm_m2": 9.99, "resistivity_times_mean_free_path_along_worst_axis_1e-16_ohm_m2": 10.2}, "ground_state": {"method": "r²SCAN", "program": "dft", "energy_above_hull_meV_per_atom": 11, "magnetic_order": "none"}, "notes_on_the_results": {"notes": ["The plasma frequency is 6.43 eV along a, 6.37 along c and 6.22 along b, with a root mean square of 6.34.", "The resistivity times λ is 9.99 × 10⁻¹⁶ Ω m² along c, 10.1 along b and 10.2 along a, with a harmonic mean of 10.1."]}, "run_times": {"this_property": ["r²SCAN single point with band energies (8 atoms, 448 k-points, bands at 128 k-points): 22 s on 4 vCPUs (AMD EPYC).", "r²SCAN single point with band energies, 8 runs (8 atoms, 448 k-points): from 18 s (bands at 320 k-points) to 41 s (bands at 765 k-points) on 16 vCPUs, summing to 3.7 min.", "BoltzTraP2, band interpolation and Boltzmann transport, 4 runs (8 atoms): from 22 s (8 bands, 336 irreducible k-points) to 53 s (8 bands, 2,294 irreducible k-points) on 4 vCPUs (AMD EPYC), summing to 2.1 min.", "Together these used 69 vCPU-minutes."]}}